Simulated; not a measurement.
{"material": "amorphous Ge₅₀Sb₅Se₂₇Te₁₈", "family": "selector and phase-change alloys", "design": {"base": "Ge", "second": "Te", "second_percent": 18, "third": "Sb", "third_percent": 5, "fourth": "Se", "fourth_percent": 27}, "nominal_atomic_percent": {"Ge": 50.0, "Sb": 5.0, "Se": 27.0, "Te": 18.0}, "method": "One cell of this glass, which learned potentials quenched from the melt and DFT then relaxed. One cell's values scatter about the glass's. The melts were cooled under a load, which was chosen to bring six trial glasses near their measured densities. So fast a quench leaves more disorder than a real glass has, and the composition may really crystallise or unmix. VASP then calculated the cells in r²SCAN+rVV10 at one k-point, without spin. A cell counts as relaxed if no force is over 0.15 eV/Å. A learned potential proposes how the ions follow a strain or a field, and directions in which it slides are pinned. That can leave one cell's modulus a fifth too high. The moduli are Voigt's averages, an upper bound. Neighbours are counted within 0.4 Å of the sum of their covalent radii but not across four-membered rings, and their means are over the atoms. The mean bond length averages each kind of bond's median. The formation energy is from the elements' crystals and molecules, whose runs had their own cutoff and k-meshes, with no correction. The electrons' responses are plain r²SCAN's. The spectrum is of independent electrons on a finer mesh, with the empty bands raised by HSE06's shift. Tauc's line is fitted where α is 100,000 to 400,000 per cm. The index is at 1550 nm, from that spectrum alone. The index leaves out the defects' absorption, below the Tauc gap or under 0.25 eV in r²SCAN. A nearly gapless cell's index can be a fifth from the others'.", "check_against_measurements": {"summary": "Against measurements on chalcogenide films and glasses, this method's mean error, and its root-mean-square error in a change, were: density 3% low and 4% (32 cases, and 1 with no value); Young's modulus 14% low and 20% (32 cases); index 7% high and 11% (18 cases); dielectric constant κ 4% high and 24% (8 cases, and 2 with no value); Tauc gap 22% low and 29% (27 cases). Over amorphous materials of all sorts, they were 1% high and 2% for 50 bond lengths, and 1% high and 13% for 53 coordination numbers. Between like materials the Tauc gap did no better than predicting no change. There were too few cases to judge dielectric constant κ. No formation energy or thermal conductivity was compared.", "properties": {"density": {"bar": "met", "least_change_taken_as_resolved": "10%"}, "Young's modulus": {"bar": "missed, with an error in a change of 20%, against a bar of 13% and 44% for predicting no change", "least_change_taken_as_resolved": "22%"}, "refractive index": {"bar": "missed, with an error in a change of 11%, against a bar of 3.5% and 22% for predicting no change", "least_change_taken_as_resolved": "13%"}, "mean bond length": {"bar": "missed, with an error in a change of 2.7% among films, against a bar of 2% and 22% for predicting no change", "least_change_taken_as_resolved": "4%"}, "mean coordination number": {"bar": "missed, with an error in a change of 13% (15% among films), against a bar of 10% and 69% for predicting no change", "least_change_taken_as_resolved": "17%"}}, "failed": {"Tauc gap, between like materials": "an error in a change of 29%, against a bar of 9% and 24% for predicting no change"}}, "atoms_in_the_cell": {"Ge": 50, "Sb": 4, "Se": 27, "Te": 18}, "density_g_per_cm3": 5.144, "youngs_modulus_gpa": 31.53, "mean_coordination": 3.091, "mean_bond_length_angstrom": 2.581, "formation_energy_ev_per_atom": -0.015, "bulk_modulus_gpa": 23.894, "shear_modulus_gpa": 12.316, "failures": [], "structure_from_the_learned_potential": {"cubic_cell_side_angstrom": 14.054, "positions_angstrom": {"Ge": [[10.462, 9.674, 1.367], [6.858, 13.08, 2.842], [0.569, 6.324, 11.802], [9.735, 1.178, 1.365], [5.374, 6.027, 5.836], [3.108, 4.295, 9.519], [5.032, 7.21, 3.563], [4.89, 11.433, 5.602], [3.054, 12.989, 11.784], [8.019, 0.922, 7.582], [13.757, 7.81, 2.342], [10.382, 1.344, 6.787], [10.744, 4.584, 8.446], [2.201, 13.4, 6.375], [7.149, 6.614, 13.193], [2.534, 3.705, 13.27], [3.507, 7.626, 6.868], [7.829, 6.434, 6.118], [11.709, 2.358, 8.626], [2.788, 9.615, 9.931], [13.73, 10.579, 2.177], [6.763, 3.053, 7.104], [10.982, 0.403, 10.192], [13.78, 5.295, 2.921], [6.785, 10.831, 13.297], [11.244, 11.346, 13.698], [11.987, 6.74, 8.327], [1.665, 3.657, 5.401], [1.166, 9.978, 0.1], [13.883, 0.998, 13.943], [5.963, 9.326, 2.556], [4.294, 0.079, 13.589], [6.334, 12.995, 0.409], [3.324, 1.611, 2.942], [2.869, 10.533, 12.3], [3.177, 10.38, 3.917], [0.823, 0.06, 11.762], [9.801, 9.298, 5.354], [6.2, 9.449, 8.645], [14.008, 13.972, 7.481], [10.278, 8.263, 9.311], [8.91, 4.339, 6.775], [10.999, 4.46, 12.381], [4.26, 13.181, 9.663], [12.934, 10.448, 7.196], [12.063, 7.355, 12.721], [9.808, 12.903, 12.135], [6.791, 13.104, 9.811], [0.246, 6.864, 9.337], [12.294, 2.556, 3.953]], "Sb": [[1.606, 2.503, 11.003], [7.897, 8.877, 0.78], [8.568, 3.666, 1.98], [5.68, 3.33, 1.887]], "Se": [[13.308, 4.534, 5.196], [9.47, 4.638, 10.446], [2.76, 7.965, 3.957], [3.629, 11.269, 8.382], [5.039, 9.467, 12.419], [8.181, 0.247, 13.598], [4.121, 10.618, 1.675], [1.002, 11.371, 4.036], [1.701, 5.527, 7.92], [8.094, 7.541, 8.354], [12.205, 3.842, 1.836], [7.426, 12.641, 7.553], [5.485, 3.671, 5.121], [13.608, 4.15, 11.138], [11.02, 10.503, 3.519], [13.958, 2.276, 7.868], [0.814, 9.103, 8.556], [11.491, 7.457, 1.109], [4.384, 7.82, 9.428], [9.829, 2.922, 4.993], [5.666, 9.062, 6.266], [8.561, 4.592, 13.586], [6.991, 10.959, 4.045], [1.333, 7.614, 0.535], [7.989, 11.349, 11.194], [3.085, 5.605, 11.676], [9.053, 13.792, 3.226]], "Te": [[5.212, 0.207, 4.412], [5.778, 4.583, 9.003], [10.76, 10.708, 8.749], [2.363, 13.857, 1.211], [3.644, 1.029, 8.016], [2.172, 4.388, 2.799], [1.18, 1.103, 4.516], [12.257, 8.038, 6.033], [11.379, 1.645, 12.566], [5.063, 2.579, 13.109], [13.456, 12.925, 9.937], [13.117, 9.973, 12.379], [7.986, 1.383, 10.197], [9.625, 8.219, 11.869], [5.11, 6.021, 1.07], [8.898, 7.216, 3.898], [12.574, 13.005, 1.24], [11.833, 13.361, 6.023]]}}, "structure_relaxed_by_dft": {"cubic_cell_side_angstrom": 14.026, "positions_angstrom": {"Ge": [[10.363, 9.768, 1.436], [6.831, 13.116, 2.759], [0.592, 5.983, 11.864], [9.661, 1.309, 1.275], [5.302, 5.898, 6.461], [2.875, 4.007, 9.085], [5.199, 7.175, 3.671], [5.023, 11.482, 5.626], [3.085, 12.956, 11.662], [8.068, 0.853, 7.574], [13.666, 7.845, 2.34], [10.387, 1.353, 6.679], [10.755, 4.508, 8.443], [2.253, 13.403, 6.056], [7.053, 6.576, 13.189], [2.514, 3.688, 13.256], [3.429, 7.76, 6.771], [7.765, 6.427, 6.261], [11.765, 2.294, 8.521], [2.745, 9.658, 9.901], [13.679, 10.625, 2.357], [6.753, 2.972, 7.116], [11.135, 0.251, 9.967], [13.807, 5.282, 2.816], [6.76, 10.792, 13.216], [11.136, 11.626, 13.922], [11.939, 6.689, 8.376], [1.428, 3.548, 5.492], [1.148, 10.181, 0.204], [13.934, 0.874, 13.989], [5.958, 9.332, 2.558], [4.314, 0.039, 13.493], [6.337, 12.931, 0.344], [3.218, 1.757, 2.767], [2.869, 10.546, 12.272], [3.258, 10.402, 3.998], [0.768, 13.843, 11.844], [9.932, 9.201, 5.525], [6.13, 9.483, 8.633], [0.037, 13.934, 7.263], [10.289, 8.31, 9.307], [8.879, 4.305, 6.843], [11.418, 4.195, 12.356], [4.149, 13.096, 9.445], [13.224, 10.306, 7.284], [12.12, 7.666, 12.681], [9.782, 13.042, 12.108], [6.669, 12.932, 9.769], [0.187, 6.716, 9.452], [12.24, 2.453, 3.768]], "Sb": [[1.598, 2.24, 11.105], [7.861, 8.893, 0.736], [8.433, 3.736, 1.927], [5.63, 3.4, 1.883]], "Se": [[13.099, 4.478, 5.059], [9.721, 4.597, 10.557], [2.87, 7.993, 4.023], [3.247, 11.255, 8.166], [4.972, 9.392, 12.533], [8.071, 0.351, 13.49], [4.112, 10.639, 1.71], [0.994, 11.227, 4.306], [1.531, 5.754, 7.715], [8.061, 7.606, 8.458], [12.686, 3.519, 1.582], [7.581, 12.526, 7.579], [5.363, 3.769, 5.285], [13.55, 3.875, 10.825], [10.99, 10.5, 3.626], [14.019, 2.255, 7.713], [0.414, 9.158, 9.329], [11.424, 7.564, 1.073], [4.299, 7.864, 9.422], [9.69, 2.945, 4.956], [5.702, 9.097, 6.23], [8.497, 4.642, 13.536], [7.012, 11.024, 4.005], [1.26, 7.779, 0.497], [7.936, 11.275, 11.138], [3.014, 5.376, 11.395], [9.08, 13.713, 3.023]], "Te": [[5.241, 0.448, 4.233], [5.691, 4.597, 8.936], [10.862, 10.705, 8.589], [2.406, 13.739, 1.185], [3.724, 1.049, 7.818], [2.301, 4.657, 3.072], [1.021, 1.073, 4.254], [12.441, 7.953, 6.097], [11.462, 1.397, 12.427], [5.049, 2.56, 13.08], [13.541, 12.882, 9.726], [12.985, 10.319, 12.52], [7.784, 1.27, 10.173], [9.628, 8.32, 11.816], [5.029, 6.052, 1.01], [8.856, 7.184, 4.037], [12.597, 13.091, 1.612], [11.802, 13.336, 5.911]]}}, "run_times": ["melt and quench on a learned NEP in LAMMPS, and an anneal on PET-MAD-S 1.6, 6 runs (99 to 101 atoms): 821 to 1,364 s each on 4 vCPUs (AMD EPYC, Intel Xeon).", "r²SCAN+rVV10 relaxation in VASP, 6 runs (99 to 101 atoms): 449 to 1,294 s each on 16 vCPUs (AMD EPYC, Intel Xeon).", "r²SCAN response to a field in VASP, 4 runs (99 to 101 atoms): 2,152 to 3,911 s each on 16 vCPUs (AMD EPYC, Intel Xeon).", "r²SCAN+rVV10 force constants in VASP, 4 runs (99 to 101 atoms): 533 to 752 s each on 16 vCPUs (AMD EPYC, Intel Xeon).", "r²SCAN+rVV10 elastic constants in VASP, 6 runs (99 to 101 atoms): 641 to 1,041 s each on 16 vCPUs (AMD EPYC, Intel Xeon).", "HSE06 levels in VASP, 4 runs (99 to 101 atoms): 142 to 230 s each on 16 vCPUs (AMD EPYC, Intel Xeon).", "r²SCAN optical spectrum in VASP, 4 runs (99 to 101 atoms): 441 to 680 s each on 16 vCPUs (AMD EPYC, Intel Xeon)."]}